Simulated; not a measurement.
{"formula": "Cs3Cd2Br2Cl5", "space_group": "I4/mmm", "property": "electric field gradients and quadrupole couplings", "method": {"name": "r²SCAN+rVV10", "program": "dft", "known_error": "In our tests on 74 crystals, 83 quadrupole couplings of various elements lay typically 10% from the measured ones, and within 25% four times in five, though small ones can be far off."}, "notes": ["The gradients are for atoms at rest. Vzz is the tensor's principal value of largest size. A coupling is the size of eQVzz/h, for the isotope's tabulated quadrupole moment Q (Stone, IAEA, INDC(NDS)-0833, 2021). A site's number counts its element's sites in the structure's order.", "The remaining notes are on the crystal's structure and ground state.", "The gap of a halide in r²SCAN+rVV10 is typically 25 to 35% too narrow, by our tests."], "values": {"sites": {"Cs1": {"Vzz_1e21_V_per_m2": 0.84, "asymmetry": 0.0, "isotope": "133Cs", "quadrupole_coupling_size_MHz": 0.069, "highest_NQR_line_MHz": 0.015}, "Cs2": {"Vzz_1e21_V_per_m2": 0.056, "asymmetry": 0.0, "isotope": "133Cs", "quadrupole_coupling_size_MHz": 0.0047, "highest_NQR_line_MHz": 0.001}, "Cd": {"Vzz_1e21_V_per_m2": -2.33, "asymmetry": 0.0}, "Br": {"Vzz_1e21_V_per_m2": 17.1, "asymmetry": 0.0, "isotope": "79Br", "quadrupole_coupling_size_MHz": 128, "highest_NQR_line_MHz": 63.8}, "Cl1": {"Vzz_1e21_V_per_m2": 12.7, "asymmetry": 0.0, "Vzz_axis": "along c (towards a neighbouring Cd)", "isotope": "35Cl", "quadrupole_coupling_size_MHz": 25.1, "highest_NQR_line_MHz": 12.5}, "Cl2": {"Vzz_1e21_V_per_m2": 11.8, "asymmetry": 0.06, "Vzz_axis": "at right angles to c (towards a neighbouring Cd)", "isotope": "35Cl", "quadrupole_coupling_size_MHz": 23.4, "highest_NQR_line_MHz": 11.7}}}, "structure": {"cell": {"a": 5.259, "c": 27.724}, "sites": [["Cs", "2a", 0, 0, 0], ["Cs", "4e", 0, 0, 0.1773], ["Cd", "4e", 0, 0, 0.405], ["Br", "4e", 0, 0, 0.3071], ["Cl", "2b", 0, 0, 0.5], ["Cl", "8g", 0, 0.5, 0.0912]], "relaxed_in": "r²SCAN+rVV10", "starting_structure": "a calculated one from the Alexandria database"}, "ground_state": {"method": "r²SCAN+rVV10", "program": "dft", "energy_above_hull_meV_per_atom": 0, "magnetic_order": "none"}, "notes_on_the_results": {"notes": ["By Löwdin's projections, Cl1's p orbital along the axis of Vzz holds 1.80 electrons, and the two across it 1.90 each on average; Cl2's p orbital along the axis of Vzz holds 1.80 electrons, and the two across it 1.89 each on average. These counts move charge from anions to cations, so they compare only between sites with like neighbours, and to about 0.03 electron. In our tests an imbalance of under 0.2 electron followed the gradient poorly."]}, "run_times": {"this_property": ["r²SCAN+rVV10 single point with electric field gradients (12 atoms, 100 k-points): 34 s on 4 vCPUs (Intel Xeon).", "r²SCAN+rVV10 single point (12 atoms, 100 k-points): 42 s on 4 vCPUs (Intel Xeon).", "Together these used 5.1 vCPU-minutes."]}}